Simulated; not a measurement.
{"formula": "LaRuGa3", "space_group": "Pm-3m", "property": "Mössbauer parameters", "of": {"nucleus": "99Ru"}, "method": {"name": "r²SCAN", "program": "dft", "known_error": "In our tests its isomer shifts missed 11 measured ones by 0.06 mm/s on average, of a range of 1.9."}, "notes": ["The parameters are for atoms at rest. Velocities are for the γ ray of 89.4 keV. The coupling is eQVzz, for the excited level's tabulated quadrupole moment Q of +231 mb (Stone, IAEA, INDC(NDS)-0833, 2021).", "The hyperfine field rests on the calculated magnetic order, leaves out its orbital and dipolar parts, which can be as large, and isn't given as a value. In our tests on two oxides, with parallel spins, it was 0.9 and 2.9 times the measured one.", "The isomer shift is against Ru metal, from the density at the nucleus by a straight line that is fitted to the measured shifts of 11 sites. Four of those are complex ions, which we calculated in salts of our own choice. We haven't compared this nucleus's calculated couplings with measured ones.", "The gradients are those of the magnetic state, whose order, uneven filling of the orbitals or slight distortion can give a site a gradient or an asymmetry that the structure's symmetry forbids."], "caution": "Some of these results are doubtful; see the notes after them.", "values": {"sites": {"Ru": {"isomer_shift_mm_per_s": -0.46, "quadrupole_coupling_mm_per_s": 0.18, "Vzz_1e21_V_per_m2": 2.38, "asymmetry": 0, "Vzz_axis": "along ⟨100⟩", "contact_hyperfine_field_T": null}}}, "structure": {"cell": {"a": 6.582}, "sites": [["La", "3c", 0, 0.5, 0.5], ["Ru", "3d", 0.5, 0, 0], ["Ga", "1b", 0.5, 0.5, 0.5], ["Ga", "8g", 0.2013, 0.2013, 0.2013]], "relaxed_in": "r²SCAN", "starting_structure": "a calculated one, made by putting other elements into a structure from the Materials Project or the Crystallography Open Database and relaxing it with the learned potential PET-OMat"}, "ground_state": {"method": "r²SCAN", "program": "dft", "energy_above_hull_meV_per_atom": 67, "magnetic_order": "ferromagnetic", "kind_of_order_is_decided_in_this_method": false}, "notes_on_the_results": {"notes": ["At Ru, a coarser mesh of k-points changes the quadrupole coupling by 0.02 mm/s.", "At Ru the calculation gives a contact hyperfine field of −0.6 T, counted as positive along the crystal's net spin moment.", "By Löwdin's projections, Ru's d orbitals hold 7.41 electrons, and dxy + dx²−y² − (dxz + dyz)/2 − dz² is +0.14, with z along the axis of Vzz. These counts move charge from anions to cations, so they compare only between sites with like neighbours, and to about 0.03 electron. A positive imbalance makes Vzz more positive, but uneven p orbitals, which aren't counted, often outweigh it.", "The remaining notes are on the crystal's structure and ground state.", "DFT often gives a metal weak moments that the real one lacks, so this one's may not be real."]}, "run_times": {"this_property": ["r²SCAN single point with electric field gradients, 2 runs (15 atoms, spin-polarised): 34 s (500 k-points) and 57 s (686 k-points) on 16 vCPUs (AMD EPYC).", "r²SCAN single point (15 atoms, 500 k-points, spin-polarised): 46 s on 16 vCPUs (AMD EPYC).", "Together these used 37 vCPU-minutes."]}}